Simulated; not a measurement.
{"material": "amorphous SiO₂/largely crystalline HfO₂ with an oxide layer of 75% Ta and 25% Ce", "family": "dipole layers between amorphous silica and largely crystalline hafnia", "design": {"dopant": "Ce", "codopant": "Ta", "share": 75}, "added_cations_1e14_per_cm2": {"Ce": 1.81, "Ta": 5.44}, "method": "Learned potentials made this structure. NEP89 quenched the two films, and PET-MAD relaxed them, and then, with every mass set to 25 u, melted the middle of the stack at 5000 K, held it at 3200 K for 4.5 ps, cooled it to 1400 K in 9 ps and then to 100 K, and relaxed it. r²SCAN at 500 eV (PAW, Γ point, dipole correction) then relaxed it for up to 12 steps, towards 0.12 eV/Å. Atoms tagged 0 stayed where the potentials put them, and those tagged 2 moved as one body. The undoped stacks' and crystalline oxides' values were calculated beforehand in the DFT code, with the same PAW files. A threshold shift is the vacuum step of a blank, which is the same stack with a layer of HfO₂, less this stack's.", "check_against_measurements": "This method missed its check: for six elements, differences between mean shifts were 0.32 V off, where 0.25 was allowed and predicting no change gives 0.44. That supports a large change's direction, and not its size. The other quantities are unchecked. No measured shift was compared for Ce.", "limits": "There is no silicon channel, gate metal or fixed charge, and the layer was put at the interface by hand. The potentials have no explicit long-range electrostatics. PET-MAD's energies favour large dipoles more than r²SCAN's do, so it probably exaggerates differences between layers. The slab's free faces can set its gap. The melt's height is fixed by an assumed volume for each oxide, which the added thickness mostly repeats.", "note": "This is one small glass. Its step scatters from glass to glass by 0.6 to 1.2 V, depending on the layer, so only the mean of many is a prediction. A state's shares are as the DFT code divides it among the atoms, and another division would give other shares.", "zero_of_the_shifts": "The blank only adds HfO₂ to HfO₂, which should shift nothing, yet its vacuum step lies 0.26 ± 0.05 V from that of the stack with no layer, for an unknown cause. So the zero of these shifts is unsure by about that much, and those from the blank were mostly more negative than the measured ones.", "threshold_shift_of_all_cells_V": {"mean": -0.377, "standard_error": 0.063, "cells": 125, "mean_from_the_stack_with_no_layer": -0.113}, "left_out_of_the_mean_because": "the gap was under 0.2 eV", "r2SCAN": {"vacuum_step_hafnia_less_silica_eV": -2.208, "slab_gap_eV": 0.051, "highest_filled_state_shares": {"Si": 0.07, "O": 0.92, "Hf": 0.0, "Ta": 0.0, "Ce": 0.0}, "lowest_empty_state_shares": {"Si": 0.0, "O": 0.05, "Hf": 0.0, "Ta": 0.0, "Ce": 0.95}, "threshold_shift_V": 0.812, "largest_force_left_eV_per_angstrom": 0.116, "dopants": {"Ce": {"effective_coordination_number": 6.21, "oxygen_bond_angstrom": 2.268, "share_of_its_oxygens_on_Si": 0.0, "share_of_its_oxygens_on_Hf": 0.67}, "Ta": {"effective_coordination_number": 5.08, "oxygen_bond_angstrom": 1.943, "share_of_its_oxygens_on_Si": 0.22, "share_of_its_oxygens_on_Hf": 0.52}}, "Si_O_Si_bridges": 45, "oxygens_on_one_Si": 6, "O_O_bonds": 0}, "structure_from_the_learned_potentials": {"cell_angstrom": [10.5, 10.5, 30.0], "elements": "Si O O Si O O O O O O O O O O Si O O O O Si O Si O Si O O O Si O O Si O Si Si O O O O O Si O O Si Si Si Si Si O O O O O O Si Si O O O Si Si Si Si O O O O O O Si Si O O O O Hf O O Hf Hf O O Hf O O O O O Hf Hf O O Hf Hf O O Hf O O O O O Hf O O O Hf Hf Hf O O Hf O O O Hf O O O O O O O O Hf O Hf Hf Hf Hf O O O O O O O O Hf Hf Hf Hf O O O O O O O O Ta O O O O O O Ta O O O Ce Ta Ta Ta O Ta O O O O Ce", "tags": "100111110011010010000000101011011001100100010100000110010011110011111001221221222221111112221121211121212221121212221122112211212111221212221111111111111111111111111111111", "positions_angstrom": [[5.93, 5.864, 10.002], [6.033, 1.217, 6.526], [3.886, 8.082, 8.842], [5.572, 7.406, 12.601], [0.418, 9.353, 12.447], [9.296, 7.441, 10.853], [9.979, 0.345, 10.266], [6.657, 4.546, 10.621], [4.447, 2.524, 8.252], [1.002, 2.716, 5.489], [7.144, 7.746, 12.281], [7.765, 2.719, 12.156], [8.086, 0.843, 8.212], [1.684, 7.778, 10.07], [3.244, 1.565, 8.782], [6.092, 9.52, 8.058], [5.125, 6.529, 11.302], [9.304, 9.105, 8.26], [6.905, 5.936, 6.254], [1.547, 9.244, 6.093], [5.449, 5.414, 8.505], [9.769, 4.477, 8.722], [0.288, 3.91, 7.621], [2.596, 6.413, 6.216], [6.276, 0.623, 12.524], [10.462, 9.365, 5.814], [9.002, 0.569, 12.782], [6.982, 0.121, 7.228], [8.513, 2.685, 17.179], [8.975, 4.993, 11.829], [2.14, 1.703, 6.104], [0.997, 4.498, 13.896], [7.786, 7.972, 10.798], [4.805, 9.402, 9.029], [7.857, 9.764, 6.16], [8.885, 3.453, 9.686], [2.821, 7.557, 12.431], [8.753, 5.523, 8.031], [1.642, 5.239, 5.618], [2.599, 1.663, 11.86], [5.622, 3.816, 6.353], [9.032, 7.354, 6.197], [8.516, 5.862, 6.467], [7.608, 1.372, 13.067], [4.952, 2.414, 6.702], [10.319, 0.266, 11.875], [9.152, 8.893, 6.625], [4.192, 6.049, 6.196], [2.104, 0.169, 5.552], [2.278, 7.878, 5.511], [9.487, 4.816, 5.606], [2.822, 1.961, 10.285], [7.837, 9.528, 10.348], [5.515, 5.344, 6.869], [2.284, 7.912, 8.593], [5.209, 9.655, 10.566], [2.138, 6.531, 7.771], [2.01, 1.713, 7.74], [8.82, 10.27, 9.28], [2.254, 6.631, 11.149], [10.011, 6.032, 11.141], [8.06, 3.877, 11.061], [3.814, 0.082, 8.62], [1.738, 9.137, 7.696], [0.094, 5.354, 9.799], [7.4, 1.542, 14.707], [0.813, 6.401, 12.024], [1.031, 1.31, 12.113], [5.027, 10.197, 12.082], [0.465, 4.179, 6.031], [3.65, 2.209, 5.754], [6.961, 7.103, 9.706], [7.359, 10.071, 24.445], [2.111, 3.06, 24.462], [7.525, 8.226, 20.319], [2.111, 10.064, 24.45], [4.554, 6.557, 24.511], [2.279, 8.435, 20.46], [5.983, 3.06, 22.971], [9.798, 3.064, 24.508], [7.358, 3.067, 24.438], [0.738, 10.065, 22.978], [9.8, 6.567, 24.502], [6.394, 4.746, 18.902], [8.958, 5.029, 18.598], [8.856, 8.033, 18.632], [3.375, 9.515, 17.61], [2.446, 0.711, 17.126], [7.731, 4.864, 20.44], [2.111, 6.567, 24.461], [4.554, 3.055, 24.506], [0.74, 3.066, 22.987], [2.472, 4.779, 20.377], [8.436, 10.416, 17.112], [10.123, 4.815, 22.693], [5.168, 10.144, 18.825], [2.147, 8.312, 22.498], [5.981, 8.258, 18.832], [6.279, 10.048, 20.768], [2.898, 2.839, 12.933], [7.395, 8.314, 22.493], [10.295, 6.578, 19.146], [10.122, 8.316, 22.687], [1.034, 6.613, 20.877], [2.15, 4.817, 22.505], [8.653, 8.315, 24.075], [3.403, 1.307, 24.084], [7.888, 1.17, 20.454], [1.053, 8.277, 18.855], [7.397, 4.822, 22.489], [2.447, 1.309, 20.414], [4.554, 10.057, 24.509], [8.823, 6.558, 20.667], [9.8, 10.065, 24.501], [8.65, 1.315, 24.072], [7.394, 1.316, 22.487], [6.612, 1.256, 18.886], [6.215, 6.499, 20.762], [10.122, 1.318, 22.688], [4.867, 1.308, 22.687], [1.122, 10.141, 20.861], [2.365, 1.681, 15.418], [4.872, 4.811, 22.696], [3.403, 8.307, 24.084], [6.192, 3.049, 20.764], [5.034, 6.416, 18.82], [8.65, 4.815, 24.076], [9.82, 9.808, 18.464], [5.984, 10.061, 22.976], [1.116, 3.044, 20.827], [3.649, 2.98, 20.584], [3.488, 6.742, 20.104], [2.147, 1.32, 22.499], [4.87, 8.309, 22.693], [2.026, 9.101, 14.949], [7.36, 6.566, 24.454], [3.952, 4.554, 18.796], [0.741, 6.566, 22.984], [5.989, 6.561, 22.981], [3.406, 4.808, 24.089], [1.969, 8.131, 16.79], [2.43, 6.646, 15.153], [2.96, 5.38, 10.588], [5.902, 2.895, 17.163], [4.98, 8.869, 12.987], [8.787, 9.817, 20.419], [1.252, 4.03, 16.291], [3.606, 0.446, 12.247], [1.513, 1.612, 18.624], [5.132, 3.037, 19.12], [3.636, 6.98, 17.283], [5.251, 6.599, 14.007], [8.746, 3.12, 20.511], [1.09, 4.925, 18.984], [0.832, 10.016, 17.066], [9.018, 5.037, 15.463], [2.331, 3.406, 14.681], [4.0, 1.47, 18.6], [0.452, 6.696, 17.014], [3.924, 4.306, 15.251], [7.46, 4.495, 16.83], [0.28, 5.516, 15.415], [7.168, 1.204, 16.636], [1.358, 8.124, 13.513], [9.514, 1.178, 19.166], [4.253, 6.121, 15.534], [3.604, 9.988, 20.24], [5.77, 6.004, 16.732], [5.693, 0.096, 16.84], [0.005, 7.15, 14.373], [10.287, 3.112, 18.788]]}, "structure_after_r2SCAN": {"cell_angstrom": [10.5, 10.5, 30.0], "elements": "Si O O Si O O O O O O O O O O Si O O O O Si O Si O Si O O O Si O O Si O Si Si O O O O O Si O O Si Si Si Si Si O O O O O O Si Si O O O Si Si Si Si O O O O O O Si Si O O O O Hf O O Hf Hf O O Hf O O O O O Hf Hf O O Hf Hf O O Hf O O O O O Hf O O O Hf Hf Hf O O Hf O O O Hf O O O O O O O O Hf O Hf Hf Hf Hf O O O O O O O O Hf Hf Hf Hf O O O O O O O O Ta O O O O O O Ta O O O Ce Ta Ta Ta O Ta O O O O Ce", "tags": "100111110011010010000000101011011001100100010100000110010011110011111001221221222221111112221121211121212221121212221122112211212111221212221111111111111111111111111111111", "positions_angstrom": [[5.975, 5.914, 9.951], [6.033, 1.217, 6.526], [3.886, 8.082, 8.842], [5.613, 7.432, 12.504], [0.491, 9.407, 12.407], [9.351, 7.494, 10.816], [10.039, 0.357, 10.203], [6.693, 4.62, 10.628], [4.447, 2.524, 8.252], [1.002, 2.716, 5.489], [7.189, 7.748, 12.214], [7.779, 2.77, 12.122], [8.086, 0.843, 8.212], [1.662, 7.764, 10.048], [3.244, 1.565, 8.782], [6.092, 9.52, 8.058], [5.135, 6.627, 11.178], [9.304, 9.105, 8.26], [6.905, 5.936, 6.254], [1.547, 9.244, 6.093], [5.449, 5.414, 8.505], [9.769, 4.477, 8.722], [0.288, 3.91, 7.621], [2.596, 6.413, 6.216], [6.226, 0.69, 12.343], [10.462, 9.365, 5.814], [8.979, 0.552, 12.648], [6.982, 0.121, 7.228], [8.519, 2.381, 16.836], [9.012, 5.051, 11.814], [2.14, 1.703, 6.104], [1.019, 4.433, 13.631], [7.834, 8.0, 10.738], [4.805, 9.402, 9.029], [7.857, 9.764, 6.16], [8.897, 3.461, 9.691], [2.904, 7.616, 12.293], [8.753, 5.523, 8.031], [1.642, 5.239, 5.618], [2.595, 1.635, 11.814], [5.622, 3.816, 6.353], [9.032, 7.354, 6.197], [8.516, 5.862, 6.467], [7.587, 1.358, 12.894], [4.952, 2.414, 6.702], [10.345, 0.29, 11.809], [9.152, 8.893, 6.625], [4.192, 6.049, 6.196], [2.104, 0.169, 5.552], [2.278, 7.878, 5.511], [9.487, 4.816, 5.606], [2.803, 1.955, 10.263], [7.863, 9.57, 10.34], [5.515, 5.344, 6.869], [2.284, 7.912, 8.593], [5.215, 9.587, 10.563], [2.138, 6.531, 7.771], [2.01, 1.713, 7.74], [8.843, 10.288, 9.255], [2.287, 6.616, 11.091], [10.05, 6.081, 11.107], [8.088, 3.937, 11.047], [3.814, 0.082, 8.62], [1.738, 9.137, 7.696], [0.108, 5.37, 9.781], [7.354, 1.466, 14.518], [0.848, 6.458, 12.006], [1.014, 1.369, 12.105], [5.002, 10.18, 12.043], [0.465, 4.179, 6.031], [3.65, 2.209, 5.754], [7.034, 7.126, 9.634], [7.503, 9.725, 24.032], [2.255, 2.714, 24.049], [7.626, 7.894, 19.918], [2.255, 9.719, 24.037], [4.699, 6.211, 24.098], [2.407, 8.136, 20.047], [6.128, 2.714, 22.557], [9.943, 2.718, 24.095], [7.503, 2.722, 24.025], [0.882, 9.72, 22.565], [9.944, 6.222, 24.089], [6.46, 4.376, 18.537], [9.018, 4.708, 18.174], [8.889, 7.67, 18.247], [3.36, 9.131, 17.502], [2.532, 0.304, 16.688], [7.857, 4.503, 20.021], [2.255, 6.222, 24.047], [4.699, 2.709, 24.093], [0.885, 2.721, 22.574], [2.551, 4.46, 19.981], [8.406, 10.08, 16.742], [10.268, 4.469, 22.28], [5.214, 9.795, 18.53], [2.291, 7.967, 22.085], [6.047, 7.932, 18.47], [6.406, 9.714, 20.375], [2.99, 2.828, 12.815], [7.54, 7.969, 22.08], [10.366, 6.232, 18.793], [10.266, 7.97, 22.274], [1.156, 6.258, 20.484], [2.294, 4.472, 22.092], [8.798, 7.97, 23.662], [3.547, 0.962, 23.67], [8.017, 0.875, 20.037], [1.072, 7.943, 18.524], [7.541, 4.477, 22.076], [2.516, 1.001, 19.984], [4.698, 9.712, 24.096], [8.922, 6.207, 20.302], [9.944, 9.72, 24.088], [8.794, 0.969, 23.659], [7.538, 0.97, 22.074], [6.687, 0.924, 18.497], [6.33, 6.153, 20.356], [10.267, 0.973, 22.275], [5.011, 0.963, 22.274], [1.234, 9.825, 20.442], [2.353, 1.532, 15.157], [5.017, 4.466, 22.282], [3.547, 7.961, 23.671], [6.34, 2.671, 20.371], [5.142, 6.08, 18.501], [8.795, 4.469, 23.662], [9.826, 9.464, 18.057], [6.129, 9.715, 22.563], [1.238, 2.689, 20.407], [3.769, 2.655, 20.225], [3.59, 6.418, 19.764], [2.291, 0.974, 22.086], [5.015, 7.963, 22.28], [2.292, 9.074, 14.837], [7.504, 6.221, 24.041], [4.021, 4.234, 18.432], [0.885, 6.22, 22.57], [6.134, 6.216, 22.568], [3.55, 4.463, 23.676], [1.993, 7.812, 16.537], [2.5, 6.542, 14.848], [2.963, 5.335, 10.6], [5.883, 2.566, 16.819], [5.06, 8.884, 13.001], [8.888, 9.493, 20.008], [1.024, 3.809, 15.991], [3.546, 0.365, 12.197], [1.627, 1.31, 18.139], [5.191, 2.703, 18.775], [3.667, 6.671, 17.028], [5.32, 6.489, 13.816], [8.893, 2.792, 20.073], [1.155, 4.586, 18.609], [0.858, 9.69, 16.739], [8.914, 4.948, 15.027], [2.289, 3.286, 14.53], [4.067, 1.119, 18.271], [0.505, 6.358, 16.731], [3.896, 4.136, 15.107], [7.461, 4.157, 16.437], [0.174, 5.412, 15.035], [7.111, 0.874, 16.358], [1.475, 8.155, 13.404], [9.613, 0.848, 18.723], [4.295, 5.944, 15.291], [3.743, 9.685, 20.001], [5.847, 5.741, 16.445], [5.617, -0.227, 16.483], [0.088, 7.24, 14.333], [10.393, 2.788, 18.25]]}, "run_times": ["melt and quench of 2 cells with the learned potential PET-MAD, 64 runs (171 atoms): 2,213 to 5,624 s each on 4 vCPUs (AMD EPYC, Intel Xeon).", "r²SCAN relaxation, 128 runs (171 atoms): 453 to 12,162 s each on 16 vCPUs (AMD EPYC, Intel Xeon).", "HSE06 single point, 4 runs (171 atoms): 829 to 1,451 s each on 16 vCPUs (Intel Xeon)."]}